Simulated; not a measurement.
{"material": "amorphous Al₇₄Ge₁₄Si₁₂ oxide", "family": "silicate glasses and oxynitrides", "design": {"base": "Al", "second": "Ge", "second_percent": 14, "third": "Si", "third_percent": 12, "fourth": null, "fourth_percent": 0, "nitrogen": 0}, "nominal_atomic_percent": {"Al": 28.14, "Ge": 5.32, "O": 61.98, "Si": 4.56}, "method": "One cell of this glass, which learned potentials quenched from the melt and DFT then relaxed. One cell's values scatter about the glass's. Springs kept the hot anions from pairing. So fast a quench leaves more disorder than a real glass has, and the composition may really crystallise or unmix. VASP then calculated the cells in r²SCAN+rVV10 at one k-point, without spin. A cell counts as relaxed if no force is over 0.15 eV/Å. A learned potential proposes how the ions follow a strain or a field, and directions in which it slides are pinned. That can leave one cell's modulus a fifth too high. The moduli are Voigt's averages, an upper bound. Neighbours are counted within 1.32 times the cation's usual distance to its three nearest anions, and their means are over the cations. The mean bond length averages each kind of bond's median. The formation energy is from the elements' crystals and molecules, whose runs had their own cutoff and k-meshes, with no correction. The electrons' responses are plain r²SCAN's. The spectrum is of independent electrons on a finer mesh, with the empty bands raised by HSE06's shift. Tauc's line is fitted where α is 30,000 to 200,000 per cm, and no gap is given where it ends well below the cells' lowest transitions. The index is at 633 nm, from ε∞ in a finite field, with that spectrum's dispersion.", "check_against_measurements": {"summary": "Against measurements on dense films and bulk glasses of oxides and oxynitrides, this method's mean error, and its root-mean-square error in a change, were: density 1% low and 5% (45 cases); Young's modulus 18% low and 21% (29 cases); index 1% high and 3% (34 cases); dielectric constant κ 3% low and 37% (76 cases); Tauc gap 13% low and 23% (31 cases, and 1 with no value). Over amorphous materials of all sorts, they were 1% high and 2% for 50 bond lengths, and 1% high and 13% for 53 coordination numbers. No formation energy or thermal conductivity was compared.", "properties": {"density": {"bar": "met", "least_change_taken_as_resolved": "12%"}, "Young's modulus": {"bar": "missed, with an error in a change of 21% (23% among films), against a bar of 11% and 64% for predicting no change", "least_change_taken_as_resolved": "26%"}, "refractive index": {"bar": "missed, with an error in a change of 4.1% among films, against a bar of 3.5% and 19% for predicting no change", "least_change_taken_as_resolved": "7%"}, "dielectric constant κ": {"bar": "missed, with an error in a change of 37% (45% among films), against a bar of 15% and 90% for predicting no change", "least_change_taken_as_resolved": "57%"}, "Tauc gap": {"bar": "missed, with an error in a change of 23%, against a bar of 9% and 39% for predicting no change", "least_change_taken_as_resolved": "26%"}, "mean bond length": {"bar": "missed, with an error in a change of 2.7% among films, against a bar of 2% and 22% for predicting no change", "least_change_taken_as_resolved": "4%"}, "mean coordination number": {"bar": "missed, with an error in a change of 13% (15% among films), against a bar of 10% and 69% for predicting no change", "least_change_taken_as_resolved": "17%"}}}, "atoms_in_the_cell": {"Al": 28, "Ge": 6, "O": 62, "Si": 4}, "density_g_per_cm3": 3.416, "youngs_modulus_gpa": 138.581, "mean_coordination": 4.5, "mean_bond_length_angstrom": 1.795, "formation_energy_ev_per_atom": -2.922, "bulk_modulus_gpa": 108.663, "shear_modulus_gpa": 53.82, "failures": [], "structure_from_the_learned_potential": {"cubic_cell_side_angstrom": 10.379, "positions_angstrom": {"Al": [[6.94, 8.956, 9.139], [8.806, 8.763, 5.212], [0.31, 4.764, 2.359], [6.146, 2.628, 4.628], [2.165, 3.257, 7.711], [5.022, 4.29, 2.264], [9.604, 8.901, 8.194], [3.314, 1.229, 9.232], [5.046, 6.813, 8.274], [9.028, 7.259, 3.104], [5.42, 2.189, 7.932], [0.668, 7.299, 0.547], [1.436, 3.328, 4.905], [8.095, 6.289, 0.214], [0.561, 0.687, 6.407], [2.813, 9.688, 1.341], [7.431, 8.976, 1.81], [8.327, 3.333, 8.062], [10.173, 4.998, 8.938], [7.561, 0.322, 6.631], [3.804, 1.38, 3.205], [3.047, 9.469, 4.582], [6.239, 9.779, 4.149], [1.894, 9.252, 8.713], [1.096, 0.931, 3.71], [1.124, 6.737, 4.406], [7.928, 6.557, 7.46], [8.716, 1.956, 5.013]], "Ge": [[4.611, 9.686, 7.101], [2.209, 6.388, 7.539], [5.811, 0.707, 0.861], [0.511, 2.515, 0.022], [4.31, 6.985, 3.61], [4.356, 4.658, 6.051]], "O": [[9.017, 7.832, 6.855], [10.154, 0.405, 2.743], [8.101, 8.802, 3.515], [9.063, 4.215, 2.406], [1.607, 10.378, 5.199], [3.806, 8.276, 1.323], [5.035, 3.764, 0.601], [5.466, 8.588, 8.207], [2.721, 3.986, 6.034], [10.355, 2.265, 4.484], [8.852, 5.035, 7.731], [9.29, 0.143, 5.74], [1.037, 2.387, 6.673], [7.081, 1.134, 4.797], [8.097, 9.936, 8.254], [9.722, 3.29, 9.258], [2.338, 2.273, 3.755], [7.047, 9.218, 5.728], [4.144, 0.848, 1.511], [2.194, 6.442, 0.341], [7.761, 7.36, 9.159], [3.784, 2.667, 8.06], [6.54, 4.856, 2.743], [6.684, 3.126, 8.744], [5.509, 8.168, 3.547], [2.864, 7.769, 8.347], [5.788, 0.68, 7.067], [5.084, 1.151, 9.534], [9.842, 6.03, 10.269], [0.549, 10.031, 7.792], [1.025, 8.973, 1.281], [10.364, 0.906, 0.206], [7.487, 4.707, 0.025], [1.314, 6.637, 6.153], [4.923, 2.838, 3.359], [6.522, 0.039, 2.444], [4.607, 5.535, 4.594], [2.536, 10.225, 10.074], [4.103, 5.89, 2.131], [5.48, 3.299, 6.173], [8.877, 9.34, 0.846], [1.019, 3.612, 1.235], [8.289, 2.112, 6.834], [0.194, 6.579, 2.249], [10.194, 7.918, 4.379], [1.095, 4.901, 3.995], [2.68, 7.653, 3.94], [3.955, 8.657, 5.905], [4.825, 6.494, 9.969], [8.415, 6.019, 4.209], [3.881, 5.696, 7.425], [6.288, 6.118, 7.243], [4.548, 0.255, 4.397], [2.487, 10.291, 2.977], [7.85, 7.183, 1.659], [6.359, 9.427, 0.307], [6.987, 2.067, 0.768], [3.176, 0.049, 7.792], [7.745, 3.451, 4.526], [1.875, 2.364, 9.32], [1.437, 4.927, 8.293], [0.443, 8.152, 9.269]], "Si": [[6.511, 3.454, 0.043], [10.183, 10.102, 1.314], [3.71, 6.801, 0.702], [7.95, 4.693, 3.446]]}}, "structure_relaxed_by_dft": {"cubic_cell_side_angstrom": 10.372, "positions_angstrom": {"Al": [[6.933, 8.95, 9.13], [8.804, 8.757, 5.208], [0.312, 4.759, 2.363], [6.141, 2.623, 4.636], [2.171, 3.267, 7.706], [5.017, 4.277, 2.262], [9.606, 8.895, 8.185], [3.315, 1.241, 9.229], [5.05, 6.815, 8.27], [9.02, 7.254, 3.098], [5.418, 2.196, 7.92], [0.669, 7.287, 0.545], [1.447, 3.33, 4.909], [8.077, 6.29, 0.209], [0.56, 0.699, 6.404], [2.814, 9.68, 1.34], [7.412, 8.962, 1.814], [8.32, 3.327, 8.051], [10.156, 4.996, 8.929], [7.558, 0.322, 6.628], [3.803, 1.378, 3.207], [3.036, 9.456, 4.578], [6.241, 9.774, 4.148], [1.897, 9.266, 8.704], [1.098, 0.933, 3.708], [1.127, 6.735, 4.41], [7.915, 6.548, 7.433], [8.712, 1.95, 5.005]], "Ge": [[4.607, 9.686, 7.085], [2.202, 6.401, 7.557], [5.806, 0.708, 0.856], [0.501, 2.506, 0.021], [4.312, 6.98, 3.604], [4.373, 4.674, 6.071]], "O": [[9.01, 7.828, 6.849], [10.155, 0.42, 2.727], [8.092, 8.798, 3.514], [9.062, 4.203, 2.414], [1.601, 10.37, 5.199], [3.806, 8.265, 1.329], [5.026, 3.751, 0.598], [5.467, 8.583, 8.194], [2.733, 3.991, 6.032], [10.355, 2.261, 4.489], [8.839, 5.03, 7.716], [9.285, 0.142, 5.732], [1.043, 2.393, 6.671], [7.079, 1.127, 4.791], [8.098, 9.924, 8.249], [9.706, 3.286, 9.247], [2.342, 2.273, 3.754], [7.041, 9.208, 5.728], [4.136, 0.848, 1.513], [2.196, 6.425, 0.338], [7.731, 7.342, 9.137], [3.786, 2.68, 8.064], [6.529, 4.848, 2.749], [6.681, 3.125, 8.735], [5.52, 8.159, 3.54], [2.871, 7.79, 8.349], [5.793, 0.684, 7.064], [5.085, 1.149, 9.524], [9.824, 6.035, 10.253], [0.548, 10.031, 7.783], [1.031, 8.961, 1.275], [10.337, 0.893, 0.185], [7.481, 4.706, 0.027], [1.327, 6.658, 6.154], [4.927, 2.828, 3.362], [6.509, 0.039, 2.445], [4.601, 5.532, 4.596], [2.533, 10.232, 10.072], [4.103, 5.876, 2.129], [5.484, 3.29, 6.184], [8.87, 9.308, 0.852], [1.016, 3.614, 1.227], [8.286, 2.103, 6.828], [0.181, 6.57, 2.24], [10.185, 7.91, 4.374], [1.103, 4.904, 3.994], [2.675, 7.647, 3.931], [3.943, 8.641, 5.897], [4.839, 6.492, 9.965], [8.411, 6.012, 4.214], [3.874, 5.698, 7.449], [6.269, 6.109, 7.206], [4.542, 0.249, 4.402], [2.489, 10.283, 2.978], [7.828, 7.171, 1.665], [6.357, 9.416, 0.305], [6.994, 2.064, 0.766], [3.175, 0.063, 7.786], [7.739, 3.445, 4.533], [1.868, 2.364, 9.31], [1.426, 4.923, 8.285], [0.449, 8.147, 9.259]], "Si": [[6.509, 3.449, 0.041], [10.175, 10.085, 1.305], [3.714, 6.788, 0.701], [7.943, 4.683, 3.45]]}}, "run_times": ["melt and quench on the learned potential PET-MAD-S 1.6 (with VASP's single points, to correct its pressure), 6 runs (97 to 100 atoms): 5,281 to 7,344 s each on 4 vCPUs (AMD EPYC).", "r²SCAN+rVV10 relaxation in VASP, 6 runs (97 to 100 atoms): 295 to 597 s each on 16 vCPUs (AMD EPYC, Intel Xeon).", "r²SCAN response to a field in VASP, 4 runs (97 to 100 atoms): 605 to 1,453 s each on 16 vCPUs (AMD EPYC, Intel Xeon).", "r²SCAN+rVV10 force constants in VASP, 4 runs (97 to 100 atoms): 597 to 959 s each on 16 vCPUs (AMD EPYC, Intel Xeon).", "r²SCAN+rVV10 elastic constants in VASP, 5 runs (97 to 100 atoms): 965 to 1,771 s each on 16 vCPUs (AMD EPYC, Intel Xeon).", "HSE06 levels in VASP, 4 runs (97 to 100 atoms): 75 to 179 s each on 16 vCPUs (AMD EPYC, Intel Xeon).", "r²SCAN optical spectrum in VASP, 4 runs (97 to 100 atoms): 336 to 679 s each on 16 vCPUs (AMD EPYC, Intel Xeon).", "r²SCAN+rVV10 elastic constants in VASP, with no result: 1,125 s on 16 vCPUs (Intel Xeon)."]}